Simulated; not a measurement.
{"material": "amorphous SiO₂/largely crystalline HfO₂ with an oxide layer of 75% Ge and 25% Po", "family": "dipole layers between amorphous silica and largely crystalline hafnia", "design": {"dopant": "Po", "codopant": "Ge", "share": 75}, "added_cations_1e14_per_cm2": {"Ge": 5.44, "Po": 1.81}, "method": "Learned potentials made this structure. NEP89 quenched the two films, and PET-MAD relaxed them, and then, with every mass set to 25 u, melted the middle of the stack at 5000 K, held it at 3200 K for 4.5 ps, cooled it to 1400 K in 9 ps and then to 100 K, and relaxed it. r²SCAN at 500 eV (PAW, Γ point, dipole correction) then relaxed it for up to 12 steps, towards 0.12 eV/Å. Atoms tagged 0 stayed where the potentials put them, and those tagged 2 moved as one body. The undoped stacks' and crystalline oxides' values were calculated beforehand in the DFT code, with the same PAW files. A threshold shift is the vacuum step of a blank, which is the same stack with a layer of HfO₂, less this stack's.", "check_against_measurements": "This method missed its check: for six elements, differences between mean shifts were 0.32 V off, where 0.25 was allowed and predicting no change gives 0.44. That supports a large change's direction, and not its size. The other quantities are unchecked. No measured shift was compared for Ge. No measured shift was compared for Po.", "limits": "There is no silicon channel, gate metal or fixed charge, and the layer was put at the interface by hand. The potentials have no explicit long-range electrostatics. PET-MAD's energies favour large dipoles more than r²SCAN's do, so it probably exaggerates differences between layers. The slab's free faces can set its gap. The melt's height is fixed by an assumed volume for each oxide, which the added thickness mostly repeats.", "note": "This is one small glass. Its step scatters from glass to glass by 0.6 to 1.2 V, depending on the layer, so only the mean of many is a prediction. A state's shares are as the DFT code divides it among the atoms, and another division would give other shares.", "zero_of_the_shifts": "The blank only adds HfO₂ to HfO₂, which should shift nothing, yet its vacuum step lies 0.26 ± 0.05 V from that of the stack with no layer, for an unknown cause. So the zero of these shifts is unsure by about that much, and those from the blank were mostly more negative than the measured ones.", "threshold_shift_of_all_cells_V": {"mean": -0.609, "standard_error": 0.074, "cells": 126, "mean_from_the_stack_with_no_layer": -0.348}, "r2SCAN": {"vacuum_step_hafnia_less_silica_eV": -1.201, "slab_gap_eV": 3.51, "highest_filled_state_shares": {"Si": 0.0, "O": 0.95, "Hf": 0.04, "Ge": 0.0, "Po": 0.01}, "lowest_empty_state_shares": {"Si": 0.02, "O": 0.46, "Hf": 0.01, "Ge": 0.03, "Po": 0.48}, "threshold_shift_V": 0.579, "largest_force_left_eV_per_angstrom": 0.094, "dopants": {"Ge": {"effective_coordination_number": 3.98, "oxygen_bond_angstrom": 1.745, "share_of_its_oxygens_on_Si": 0.25, "share_of_its_oxygens_on_Hf": 0.4}, "Po": {"effective_coordination_number": 4.1, "oxygen_bond_angstrom": 2.107, "share_of_its_oxygens_on_Si": 0.22, "share_of_its_oxygens_on_Hf": 0.44}}, "Si_O_Si_bridges": 41, "oxygens_on_one_Si": 14, "O_O_bonds": 0}, "structure_from_the_learned_potentials": {"cell_angstrom": [10.5, 10.5, 30.0], "elements": "Si O O Si Si O O O O Si O O O Si O Si O Si O O O O Si O Si Si Si Si O O Si O O O Si Si Si Si O O O O Si O O O Si O O O O O O O O Si O O O O O O O O O Si O Si O Si O Si O O O Hf O O Hf O Hf Hf Hf O O Hf Hf O Hf O O O Hf O Hf O O O O O Hf Hf O O Hf O Hf O O O O O O Hf Hf O O Hf O O O O O Hf O Hf O O O Hf O Hf O O O Hf Hf O O Hf O O O O O O O Ge O Ge Ge O Ge O O O O O O Po O O O Po Ge Ge O O", "tags": "011110101110101011011100011100110011010010000101001111111101111000100001212211212121211222211211112122212211112111122122121122222212211212112121111111111111111111111111", "positions_angstrom": [[6.169, 8.598, 8.824], [0.189, 0.598, 11.941], [9.939, 3.149, 10.072], [9.594, 10.085, 11.312], [7.426, 5.907, 11.739], [3.147, 6.063, 7.065], [3.234, 5.438, 11.284], [7.966, 6.501, 6.322], [5.374, 8.317, 10.231], [7.762, 8.426, 13.339], [0.873, 4.772, 18.671], [3.481, 0.656, 8.485], [10.236, 3.488, 12.762], [1.668, 5.991, 7.756], [6.4, 9.048, 12.671], [1.436, 3.488, 6.456], [2.673, 7.614, 14.173], [1.465, 0.762, 12.916], [7.749, 8.847, 9.016], [7.897, 1.83, 16.249], [4.974, 1.125, 10.515], [1.813, 7.625, 11.706], [9.06, 3.06, 6.802], [9.16, 4.525, 7.446], [2.323, 1.757, 8.673], [9.964, 4.175, 11.294], [4.51, 5.58, 12.312], [1.897, 6.264, 10.83], [2.502, 4.258, 5.443], [5.231, 5.897, 5.665], [8.756, 7.839, 9.718], [8.471, 4.729, 11.479], [0.892, 1.212, 9.194], [1.892, 6.64, 9.235], [5.132, 8.54, 11.821], [6.537, 1.047, 15.838], [6.396, 6.218, 6.809], [2.517, 8.537, 12.873], [6.425, 4.864, 7.746], [9.197, 1.808, 7.835], [7.81, 6.766, 13.08], [5.918, 7.503, 7.665], [6.14, 3.351, 7.169], [2.119, 2.193, 7.12], [5.834, 2.175, 8.239], [2.982, 2.731, 9.854], [3.899, 4.96, 6.093], [3.773, 9.346, 12.174], [10.445, 3.09, 5.862], [4.702, 3.563, 6.42], [9.874, 6.479, 17.036], [2.683, 1.294, 12.004], [0.554, 5.364, 11.098], [10.401, 0.55, 16.028], [4.744, 7.162, 12.55], [3.785, 2.059, 11.136], [4.6, 3.043, 12.148], [8.984, 0.643, 10.196], [7.493, 2.953, 6.287], [3.842, 2.53, 14.797], [7.726, 7.035, 10.649], [9.923, 8.722, 10.418], [1.32, 1.75, 14.178], [9.209, 6.753, 8.653], [0.376, 6.528, 6.835], [5.028, 0.92, 8.904], [8.842, 9.396, 12.58], [9.854, 1.72, 9.318], [5.696, 10.062, 8.404], [9.309, 6.097, 7.205], [1.32, 4.409, 7.816], [10.071, 7.89, 17.837], [7.339, 10.09, 22.739], [7.137, 0.416, 19.566], [2.086, 2.354, 24.505], [5.59, 3.726, 23.029], [9.887, 2.374, 18.334], [8.24, 4.917, 15.779], [3.841, 6.31, 24.132], [0.537, 10.424, 18.573], [2.089, 3.724, 23.032], [3.962, 7.617, 20.372], [9.089, 8.976, 23.032], [3.734, 4.071, 18.824], [5.592, 5.164, 24.556], [7.729, 2.051, 20.492], [0.675, 5.75, 20.476], [7.338, 7.564, 22.548], [0.341, 6.311, 24.132], [0.336, 7.563, 22.548], [9.089, 7.606, 24.505], [6.485, 10.0, 16.278], [0.312, 9.702, 20.349], [5.591, 10.414, 24.555], [5.259, 2.942, 18.325], [10.243, 3.314, 15.766], [5.996, 6.431, 15.494], [9.01, 8.916, 20.907], [2.086, 7.604, 24.507], [5.973, 3.596, 20.911], [2.088, 8.975, 23.033], [7.341, 6.311, 24.131], [3.834, 7.563, 22.549], [9.137, 3.475, 20.925], [0.34, 1.062, 24.13], [0.339, 10.089, 22.742], [0.371, 2.407, 20.206], [7.179, 5.928, 18.206], [2.158, 3.016, 16.836], [1.673, 4.567, 14.494], [0.336, 2.313, 22.546], [5.323, 1.448, 16.884], [2.206, 9.034, 21.021], [7.031, 5.228, 20.236], [7.222, 9.04, 19.862], [9.089, 10.414, 24.555], [3.833, 2.313, 22.546], [4.547, 9.982, 17.421], [0.341, 4.84, 22.742], [2.09, 10.413, 24.556], [7.215, 3.349, 18.921], [5.587, 2.356, 24.501], [2.488, 6.4, 20.275], [3.877, 6.636, 15.321], [2.092, 5.163, 24.557], [3.84, 1.062, 24.13], [9.087, 2.356, 24.501], [3.84, 4.839, 22.742], [5.587, 7.605, 24.504], [9.09, 3.727, 23.03], [5.387, 9.231, 20.965], [7.34, 1.062, 24.128], [3.839, 10.089, 22.742], [1.787, 1.011, 20.562], [5.981, 8.604, 18.373], [5.589, 8.977, 23.031], [3.59, 0.201, 20.565], [7.335, 2.315, 22.545], [1.558, 3.902, 20.936], [6.862, 8.012, 16.583], [9.091, 5.164, 24.555], [3.588, 9.243, 19.085], [7.34, 4.842, 22.74], [5.55, 4.008, 16.656], [4.637, 8.293, 16.263], [2.867, 5.855, 16.806], [6.553, 3.887, 13.981], [1.103, 10.151, 16.941], [9.536, 0.953, 20.659], [2.409, 4.506, 17.794], [6.534, 4.768, 15.484], [7.936, 8.441, 14.926], [5.212, 2.761, 13.779], [8.532, 8.491, 18.014], [1.631, 9.753, 13.448], [0.577, 8.516, 16.715], [5.649, 6.562, 20.388], [9.061, 5.792, 20.018], [4.494, 1.23, 19.205], [10.143, 4.78, 14.369], [6.115, 1.308, 14.29], [0.308, 7.779, 19.299], [2.761, 10.478, 16.663], [8.938, 4.885, 17.865], [9.588, 1.908, 16.684], [2.195, 2.963, 15.075], [5.96, 5.247, 11.613], [4.235, 5.144, 13.85]]}, "structure_after_r2SCAN": {"cell_angstrom": [10.5, 10.5, 30.0], "elements": "Si O O Si Si O O O O Si O O O Si O Si O Si O O O O Si O Si Si Si Si O O Si O O O Si Si Si Si O O O O Si O O O Si O O O O O O O O Si O O O O O O O O O Si O Si O Si O Si O O O Hf O O Hf O Hf Hf Hf O O Hf Hf O Hf O O O Hf O Hf O O O O O Hf Hf O O Hf O Hf O O O O O O Hf Hf O O Hf O O O O O Hf O Hf O O O Hf O Hf O O O Hf Hf O O Hf O O O O O O O Ge O Ge Ge O Ge O O O O O O Po O O O Po Ge Ge O O", "tags": "011110101110101011011100011100110011010010000101001111111101111000100001212211212121211222211211112122212211112111122122121122222212211212112121111111111111111111111111", "positions_angstrom": [[6.169, 8.598, 8.824], [0.19, 0.578, 11.937], [9.959, 3.145, 10.068], [9.6, 10.078, 11.291], [7.428, 5.894, 11.699], [3.147, 6.063, 7.065], [3.236, 5.446, 11.261], [7.966, 6.501, 6.322], [5.378, 8.303, 10.23], [7.774, 8.393, 13.305], [0.85, 4.762, 18.548], [3.481, 0.656, 8.485], [10.201, 3.501, 12.769], [1.668, 5.991, 7.756], [6.407, 9.026, 12.665], [1.436, 3.488, 6.456], [2.637, 7.559, 14.133], [1.469, 0.753, 12.903], [7.749, 8.847, 9.016], [7.894, 1.795, 16.134], [4.97, 1.101, 10.512], [1.794, 7.634, 11.681], [9.06, 3.06, 6.802], [9.16, 4.525, 7.446], [2.323, 1.757, 8.673], [9.962, 4.17, 11.289], [4.52, 5.56, 12.277], [1.891, 6.264, 10.825], [2.502, 4.258, 5.443], [5.231, 5.897, 5.665], [8.765, 7.846, 9.708], [8.467, 4.718, 11.428], [0.892, 1.212, 9.194], [1.892, 6.64, 9.235], [5.136, 8.518, 11.82], [6.54, 0.989, 15.75], [6.396, 6.218, 6.809], [2.503, 8.522, 12.86], [6.425, 4.864, 7.746], [9.197, 1.808, 7.835], [7.818, 6.732, 13.049], [5.918, 7.503, 7.665], [6.14, 3.351, 7.169], [2.119, 2.193, 7.12], [5.834, 2.175, 8.239], [2.986, 2.735, 9.84], [3.899, 4.96, 6.093], [3.776, 9.311, 12.172], [10.445, 3.09, 5.862], [4.702, 3.563, 6.42], [9.855, 6.414, 16.907], [2.683, 1.267, 11.974], [0.56, 5.357, 11.117], [10.391, 0.51, 15.927], [4.768, 7.135, 12.557], [3.778, 2.042, 11.114], [4.603, 3.036, 12.096], [8.98, 0.647, 10.195], [7.493, 2.953, 6.287], [3.856, 2.456, 14.704], [7.736, 7.044, 10.637], [9.943, 8.731, 10.382], [1.312, 1.771, 14.135], [9.209, 6.753, 8.653], [0.376, 6.528, 6.835], [5.028, 0.92, 8.904], [8.845, 9.366, 12.54], [9.854, 1.72, 9.318], [5.696, 10.062, 8.404], [9.309, 6.097, 7.205], [1.32, 4.409, 7.816], [10.061, 7.824, 17.696], [7.322, 9.956, 22.596], [7.104, 0.338, 19.446], [2.069, 2.221, 24.362], [5.573, 3.592, 22.887], [9.83, 2.346, 18.232], [8.221, 4.836, 15.715], [3.824, 6.176, 23.99], [0.579, 10.424, 18.472], [2.072, 3.591, 22.889], [3.931, 7.527, 20.211], [9.072, 8.842, 22.889], [3.73, 4.047, 18.761], [5.575, 5.03, 24.413], [7.718, 1.978, 20.34], [0.652, 5.65, 20.39], [7.321, 7.43, 22.405], [0.324, 6.177, 23.99], [0.32, 7.429, 22.405], [9.072, 7.472, 24.362], [6.499, 9.95, 16.202], [0.305, 9.599, 20.219], [5.574, 10.281, 24.412], [5.228, 2.898, 18.239], [10.242, 3.313, 15.739], [6.007, 6.388, 15.405], [8.994, 8.818, 20.775], [2.07, 7.471, 24.364], [5.966, 3.492, 20.76], [2.072, 8.841, 22.891], [7.324, 6.177, 23.989], [3.817, 7.429, 22.406], [9.136, 3.372, 20.792], [0.323, 0.928, 23.987], [0.322, 9.955, 22.599], [0.368, 2.271, 20.085], [7.188, 5.896, 18.116], [2.205, 3.011, 16.771], [1.697, 4.563, 14.46], [0.319, 2.179, 22.403], [5.335, 1.407, 16.794], [2.202, 8.916, 20.878], [7.021, 5.161, 20.129], [7.204, 8.963, 19.747], [9.072, 10.28, 24.413], [3.816, 2.179, 22.403], [4.539, 9.938, 17.304], [0.324, 4.706, 22.6], [2.073, 10.28, 24.413], [7.206, 3.305, 18.773], [5.57, 2.222, 24.358], [2.457, 6.31, 20.162], [3.88, 6.597, 15.255], [2.075, 5.029, 24.414], [3.823, 0.928, 23.988], [9.07, 2.222, 24.358], [3.823, 4.705, 22.599], [5.57, 7.472, 24.361], [9.073, 3.593, 22.887], [5.361, 9.133, 20.83], [7.323, 0.928, 23.986], [3.822, 9.955, 22.599], [1.777, 0.896, 20.5], [5.952, 8.535, 18.271], [5.572, 8.843, 22.888], [3.583, 0.108, 20.447], [7.318, 2.181, 22.402], [1.537, 3.788, 20.788], [6.865, 7.948, 16.507], [9.074, 5.031, 24.413], [3.567, 9.186, 18.942], [7.324, 4.708, 22.597], [5.484, 3.995, 16.573], [4.642, 8.264, 16.136], [2.883, 5.87, 16.78], [6.565, 3.829, 13.914], [1.104, 10.113, 16.832], [9.51, 0.844, 20.512], [2.412, 4.503, 17.734], [6.516, 4.718, 15.415], [7.977, 8.397, 14.886], [5.234, 2.705, 13.708], [8.53, 8.436, 17.907], [1.65, 9.752, 13.452], [0.56, 8.488, 16.597], [5.622, 6.467, 20.28], [9.059, 5.714, 19.917], [4.456, 1.189, 19.108], [10.175, 4.764, 14.358], [6.115, 1.237, 14.198], [0.296, 7.728, 19.157], [2.758, 10.438, 16.532], [8.93, 4.832, 17.782], [9.58, 1.869, 16.577], [2.241, 2.958, 15.013], [5.96, 5.242, 11.557], [4.244, 5.094, 13.803]]}, "run_times": ["melt and quench of 2 cells with the learned potential PET-MAD, 64 runs (168 atoms): 3,401 to 5,595 s each on 4 vCPUs (AMD EPYC, Intel Xeon).", "r²SCAN relaxation, 128 runs (168 atoms): 415 to 2,333 s each on 16 vCPUs (AMD EPYC, Intel Xeon).", "HSE06 single point, 4 runs (168 atoms): 967 to 1,011 s each on 16 vCPUs (AMD EPYC)."]}